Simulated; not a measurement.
{"formula": "Zr3AgO", "space_group": "Pm-3m", "property": "plasma frequency and Fermi velocity", "method": {"name": "r²SCAN", "program": "The DFT code and BoltzTraP2 26.3.1", "known_error": "In our tests on 28 metals, its plasma frequencies missed the measured ones by 13% in the median and were mostly too high, most of all in the magnets Fe and FeSn, at 1.7 and 2.6 times the measured."}, "notes": ["BoltzTraP2 interpolated the bands from 231 irreducible k-points. The sums over the Fermi surface are at 300 K, without spin–orbit coupling. The plasma frequency is Drude's, unscreened. All electrons are taken to have one mean free path λ, which isn't calculated. Correlations that make electrons heavier are left out.", "These are the figures of the magnetic order that is given, and can change much with that order."], "caution": "The crystal's structure or ground state is in some doubt; see the notes after the results.", "values": {"plasma_frequency_eV": 3.67, "rms_fermi_velocity_1e5_m_per_s": 3.39, "resistivity_times_mean_free_path_1e-16_ohm_m2": 13.7, "spin_polarisation_of_current_percent": -24}, "structure": {"cell": {"a": 4.448}, "sites": [["Zr", "3c", 0, 0.5, 0.5], ["Ag", "1a", 0, 0, 0], ["O", "1b", 0.5, 0.5, 0.5]], "relaxed_in": "r²SCAN", "starting_structure": "a calculated one from the Alexandria database"}, "ground_state": {"method": "r²SCAN", "program": "dft", "energy_above_hull_meV_per_atom": 128, "magnetic_order": "ferromagnetic", "kind_of_order_is_decided_in_this_method": false}, "notes_on_the_results": {"notes": ["The mean plasma frequency is 2.26 eV for the majority spin and 2.88 eV for the minority spin, which add in squares. In these sums the two spins have 0.50 and 0.29 states per eV and atom, with root-mean-square velocities of 2.62 and 4.41 × 10⁵ m/s. With one relaxation time, the current's spin polarisation is 24%, in favour of the minority spin.", "The remaining notes are on the crystal's structure and ground state.", "The magnetic order is undecided, since the lowest states are too close to rank with confidence. DFT often gives a metal weak moments that the real one lacks, so this one's may not be real."]}, "run_times": {"this_property": ["r²SCAN single point with band energies, 2 runs (5 atoms, 11×11×11 k-mesh, spin-polarised): 13 s (bands at 44 k-points) and 14 s (bands at 110 k-points) on 4 vCPUs (Intel Xeon).", "r²SCAN single point with band energies, 3 runs (5 atoms, 11×11×11 k-mesh, spin-polarised): from 9 s (bands at 231 k-points) to 12 s (bands at 320 k-points) on 16 vCPUs (Intel Xeon), summing to 31 s.", "BoltzTraP2, band interpolation and Boltzmann transport, 3 runs (5 atoms, 16 bands): from 6 s (44 irreducible k-points) to 10 s (231 irreducible k-points) on 4 vCPUs (AMD EPYC), summing to 24 s.", "Together these used 12 vCPU-minutes."]}}